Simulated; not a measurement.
{"formula": "MgWO4", "space_group": "P2/c", "property": "relaxed structure and formation energy", "method": {"name": "r²SCAN", "program": "dft", "known_error": "On oxides and halides in our tests, it missed measured formation enthalpies by 0.07 eV per atom and volumes by 1% on average. Its competing phases and elements may have used any of our builds. Put on one zero, their energies agreed within 0.13 meV per atom in nine of ten, but about one magnetic run in fifty ended in another state."}, "notes": ["A learned potential took the relaxation's first steps, and DFT finished it. No distortion of lower symmetry was looked for, except any that an order of spins or orbitals brings, so the crystal may be unstable against one.", "The values with spin–orbit coupling rest on a further run, with no atom moved. All the others leave it out.", "The hull is built from a list of measured and predicted phases of these elements, in the same method. Most of those were relaxed by a learned potential and then loosely by DFT, which in a few left the potential's cell as it was.", "In our tests the cohesive energies of 22 transition metals missed by 0.4 eV per atom on average, and a compound carries its elements' errors in proportion.", "A label such as O1 counts that element's sites, in the structure's order.", "A crystal with this formula and space group has been made, but this one began from another, predicted structure, and needn't have the same arrangement of atoms.", "The formation energy is relative to hcp Mg, bcc W and O₂ molecules.", "The relaxed crystal is itself among the listed phases, one from the Materials Project.", "In a wide-gap oxide of Ti, V, Nb, Ta, Mo or W, the gap in r²SCAN is typically 0 to 15% below the measured edge of absorption, by our tests."], "values": {"formation_energy_eV_per_atom": -2.603, "energy_above_hull_meV_per_atom": 51, "cohesive_energy_eV_per_atom": 6.11, "band_gap_eV": 3.38, "gap_is_direct": false, "least_direct_gap_eV": 3.68, "density_g_per_cm3": 6.19, "volume_Å3_per_atom": 12.17, "magnetic_order": "none", "formation_energy_with_spin_orbit_eV_per_atom": -2.594, "band_gap_with_spin_orbit_eV": 3.36, "least_direct_gap_with_spin_orbit_eV": 3.66, "dimensions_of_bonding": 3, "is_polar": false, "nearest_neighbours_Å": {"W–O": 1.8, "Mg–O": 2.05}, "neighbours": {"Mg": "6 O (2 at 2.05, 2 at 2.06 and 2 at 2.10 Å)", "W": "6 O (2 at 1.80 and 4 at 1.99 Å)", "O1": "1 W at 1.80 Å and 2 Mg at 2.05 and 2.10 Å", "O2": "2 W at 1.99 Å and 1 Mg at 2.06 Å"}, "shortest_distances_of_other_pairs_Å": {"Mg–W": 3.11, "Mg–Mg": 3.11, "W–W": 3.21}, "lowest_mixture_of_other_formulas": [{"formula": "Mg3WO6", "space_group": "R-3", "share_of_atoms": 0.556, "formation_energy_eV_per_atom": -2.749, "structure_is_from": "Alexandria"}, {"formula": "WO3", "space_group": "Pbcn", "share_of_atoms": 0.444, "formation_energy_eV_per_atom": -2.313, "structure_is_from": "the Materials Project"}], "energy_above_that_mixture_meV_per_atom": -48}, "measured": ["Measured: band gap 4.06 eV (wolframite, direct, optical absorption).", "Measured: band gap 4.95 eV (77 K, excitation threshold of thermally stimulated luminescence).", "Measured: band gap 4.06 eV (wolframite, monoclinic).", "Measured: density 6.89 g/cm³.", "Measured: formation enthalpy -1533.9 kJ/mol (monoclinic, 298 K).", "Measured: formation enthalpy -1515.9 kJ/mol (monoclinic, 298.15 K).", "Measured: formation enthalpy -1515.9 kJ/mol (298.15 K, emf).", "Measured: optical gap 4.17 eV (at an unstated temperature, by ultraviolet–visible spectroscopy, on a sample made by solid-state reaction).", "Measured: volume 11.00 Å³/atom (diffraction).", "Measured: volume 10.98 Å³/atom (diffraction)."], "structure": {"cell": {"a": 5.428, "b": 5.452, "c": 5.526, "beta": 116.69}, "sites": [["Mg", "2e", 0, 0.1315, 0.25], ["W", "2f", 0.5, 0.6497, 0.25], ["O", "4g", 0.222, 0.1359, 0.6739], ["O", "4g", 0.3104, 0.3854, 0.349]], "relaxed_in": "r²SCAN", "before_relaxation": {"source": "a calculated one from the Alexandria database", "space_group": "P2/c", "cell": {"a": 5.541, "b": 5.565, "c": 5.595, "beta": 117.49}, "sites": [["Mg", "2e", 0, 0.1272, 0.25], ["W", "2f", 0.5, 0.6491, 0.25], ["O", "4g", 0.2215, 0.1355, 0.6766], ["O", "4g", 0.3084, 0.3832, 0.3463]]}}, "notes_on_the_results": {"notes": ["Through its 6 O, Mg shares edges with 2 Mg and 2 W, and corners with 4 W. Through its 6 O, W shares edges with 2 Mg and 2 W, and corners with 4 Mg.", "The crystal lies 51 meV per atom above another structure of this formula, a measured one (COD 9013903) in space group P2/c too but 10% smaller in volume. That structure has a formation energy of −2.655 eV per atom and 10.9 Å³ per atom, and is listed with 12 atoms in its primitive cell. On its own mesh of k-points, that structure's gap is 3.8 eV in r²SCAN.", "No moments survive from a start with parallel spins.", "The band gap is indirect, from Γ to a point near k = (0.19, 0.5, −0.23). The least direct gap lies at a point near k = (0, 0.32, 0). Here k is in the reciprocal axes of the conventional cell."]}, "run_times": {"relaxation_and_ground_state": ["The learned potential PET-MAD, first guess at the structure, which DFT may not use (12 atoms): 17 s on 4 vCPUs (AMD EPYC).", "r²SCAN single point, 3 runs (12 atoms): from 6 s (48 k-points) to 13 s (256 k-points) on 4 vCPUs (AMD EPYC), summing to 29 s.", "r²SCAN relaxation (12 atoms, 72 k-points, 8 steps): 12 s on 4 vCPUs (AMD EPYC).", "r²SCAN single point with band energies (12 atoms, 72 k-points, bands at 153 k-points): 6 s on 16 vCPUs (AMD EPYC).", "r²SCAN single point with band energies, 2 runs (12 atoms, 72 k-points): 7 s (bands at 17 k-points) and 10 s (bands at 41 k-points) on 4 vCPUs (AMD EPYC).", "r²SCAN+SOC single point with band energies (12 atoms, 48 k-points, bands at 16 k-points): 9 s on 16 vCPUs (Intel Xeon).", "Together these used 9.0 vCPU-minutes."]}}